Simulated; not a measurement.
{"formula": "CaB2C6", "space_group": "Fmm2", "property": "elastic stiffness", "method": {"name": "r²SCAN, from the stresses under strains of about 1% with the atoms relaxed, at 0 K", "program": "dft", "known_error": "In our tests of r²SCAN on semiconductors and insulators without moments, the bulk modulus was typically 6% from the measured one (167 crystals), and the shear modulus 4%, mostly too high (57)."}, "notes": ["The constants are the independent ones, in Voigt's notation, with x along a and y in the plane of a and b.", "The first three moduli are a polycrystal's, as Hill's means of Reuss's and Voigt's bounds, and they give the sound speeds and the Debye temperature. The hydrostatic bulk modulus is a single crystal's, in the limit of zero pressure. The minimum conductivity is Cahill's estimate of what vibrations alone would carry in the same solid fully disordered, at high temperature, and isn't the crystal's.", "An elastically stable crystal can still have unstable vibrations."], "caution": "Some of these results are doubtful; see the notes after them.", "values": {"bulk_modulus_GPa": 139, "shear_modulus_GPa": 88.8, "young_modulus_GPa": 220, "poisson_ratio": 0.24, "elastically_stable": true, "elastic_constants_GPa": {"C11": 643, "C12": 1.4, "C13": 101, "C22": 131, "C23": 1.7, "C33": 638, "C44": 12.2, "C55": 266, "C66": 17.2}, "density_g_per_cm3": 2.17, "hydrostatic_bulk_modulus_GPa": 97.2, "bulk_modulus_bounds_GPa": [97.2, 180], "shear_modulus_bounds_GPa": [31.5, 146], "universal_anisotropy_index": 19, "bulk_over_shear_modulus": 1.56, "young_moduli_along_x_y_z_GPa": [627, 131, 622], "linear_compressibilities_along_x_y_z_per_TPa": [1.33, 7.63, 1.34], "longitudinal_sound_speed_km_per_s": 10.9, "transverse_sound_speed_km_per_s": 6.4, "mean_sound_speed_km_per_s": 7.1, "debye_temperature_K": 939, "minimum_lattice_thermal_conductivity_W_per_m_K": 2.6}, "structure": {"cell": {"a": 5.145, "b": 8.849, "c": 9.01}, "sites": [["Ca", "4a", 0, 0, 0], ["B", "8c", 0, 0.2422, 0.336], ["C", "8b", 0.25, 0.25, 0.0841], ["C", "8b", 0.25, 0.25, 0.4234], ["C", "8c", 0, 0.2483, 0.1648]], "relaxed_in": "r²SCAN", "starting_structure": "a calculated one from the Materials Project"}, "ground_state": {"method": "r²SCAN", "program": "dft", "energy_above_hull_meV_per_atom": 42, "magnetic_order": "none"}, "notes_on_the_results": {"notes": ["The crystal is so anisotropic that its polycrystal's moduli are only a rough guide.", "The remaining notes are on the crystal's structure and ground state.", "At its size, the gap in r²SCAN is typically 20 to 40% too narrow, by our tests, and can be under half the real one."]}, "run_times": {"this_property": ["r²SCAN relaxation in a fixed cell for the elastic constants, 2 runs (9 atoms, 8×8×8 k-mesh): 62 s (4 steps) and 70 s (5 steps) on 4 vCPUs (AMD EPYC).", "r²SCAN relaxation in a fixed cell for the elastic constants, 3 runs (9 atoms, 8×8×8 k-mesh): from 3 s to 4 s (both of those: 5 steps) on one H100 GPU, summing to 10 s.", "r²SCAN relaxation in a fixed cell for the elastic constants (9 atoms, 8×8×8 k-mesh, 4 steps): 14 s on 16 vCPUs (Intel Xeon).", "Together these used 13 vCPU-minutes and 10 s of an H100."]}}